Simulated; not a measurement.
{"formula": "RbVO(PO4)", "space_group": "P2_12_12_1", "property": "relaxed structure and formation energy", "method": {"name": "r²SCAN+U (U = 1 eV on V)", "program": "dft", "known_error": "On oxides and halides with a U in our tests, it missed measured formation enthalpies by 0.03 eV per atom and volumes by 1% on average. Its competing phases and elements may have used any of our builds. Put on one zero, their energies agreed within 0.13 meV per atom in nine of ten, but about one magnetic run in fifty ended in another state."}, "notes": ["A learned potential took the relaxation's first steps, and DFT finished it. No distortion of lower symmetry was looked for, except any that an order of spins or orbitals brings, so the crystal may be unstable against one.", "The hull is built from a list of measured and predicted phases of these elements, in the same method. Most of those were relaxed by a learned potential and then loosely by DFT, which in a few left the potential's cell as it was.", "The energies of the metals with a U, and of O₂, F₂ and Cl₂, each have a shift that is fitted to measured formation enthalpies.", "A label such as O1 counts that element's sites, in the structure's order.", "The formation energy is relative to bcc Rb, V's fitted energy, black P (measured enthalpies usually start from red P or else from white P, which lies higher) and O₂'s fitted energy.", "A real form can lie above another if it is made at high pressure or temperature. DFT can also misrank two forms, as r²SCAN puts rutile above anatase, and hcp Co above bcc.", "In our tests on six oxides and oxyhalides of Ti or V with one d electron, the gap in r²SCAN with a U was 0.1 to 0.7 eV too narrow in three, but about 0.8 too wide in the three whose measured gaps are only 0.1 to 0.2 eV.", "r²SCAN+U can choose the wrong magnetic order, or give one to a crystal that really has none.", "A U can give moments to a compound with one d electron that really has none, as it does the metal SrVO₃, and VO₂, whose ions really pair."], "caution": "Some of these results are doubtful; see the notes after them.", "structure": {"cell": {"a": 7.622, "b": 7.925, "c": 8.335}, "sites": [["Rb", "4a", 0.1204, 0.045, 0.2725], ["V", "4a", 0.1119, 0.4625, 0.621], ["P", "4a", 0.1249, 0.3197, 0.9036], ["O", "4a", 0.0203, 0.93, 0.6752], ["O", "4a", 0.0619, 0.1405, 0.9352], ["O", "4a", 0.0682, 0.3318, 0.4811], ["O", "4a", 0.1886, 0.3933, 0.0639], ["O", "4a", 0.232, 0.669, 0.272]], "relaxed_in": "r²SCAN+U (U = 1 eV on V)", "before_relaxation": {"source": "a measured one from the Crystallography Open Database", "space_group": "P2_12_12_1", "cell": {"a": 7.585, "b": 7.867, "c": 8.377}, "sites": [["Rb", "4a", 0.1217, 0.0445, 0.2708], ["V", "4a", 0.1123, 0.4628, 0.6242], ["P", "4a", 0.1255, 0.3186, 0.9052], ["O", "4a", 0.0211, 0.9266, 0.6757], ["O", "4a", 0.0629, 0.1404, 0.9347], ["O", "4a", 0.0699, 0.3312, 0.4868], ["O", "4a", 0.1863, 0.3939, 0.0653], ["O", "4a", 0.2306, 0.6675, 0.2752]]}}, "values": {"formation_energy_eV_per_atom": -2.557, "energy_above_hull_meV_per_atom": 22, "band_gap_eV": 2.71, "gap_is_direct": true, "least_direct_gap_eV": 2.71, "density_g_per_cm3": 3.26, "volume_Å3_per_atom": 15.73, "magnetic_order": "ferromagnetic", "kind_of_order_is_decided_in_this_method": false, "net_moment_μB_per_formula_unit": 1.0, "dimensions_of_bonding": 3, "is_polar": false, "nearest_neighbours_Å": {"P–O": 1.52, "V–O": 1.59, "Rb–O": 2.86}, "neighbours": {"Rb": "10 O at 2.86 to 3.56 Å [1 more O at 4.10 Å]", "V": "5 O (1 at 1.59 and 4 at 1.96 to 2.02 Å)", "P": "4 O at 1.52 to 1.56 Å", "O1": "1 P at 1.56 Å, 1 V at 1.99 Å (P–O–V 94°) and 2 Rb at 2.86 and 3.56 Å", "O2, O4 and O5": "1 P at 1.52 to 1.55 Å, 1 V at 1.96 to 2.02 Å (P–O–V 93 to 146°) and 2 Rb at 2.88 to 3.30 Å", "O3": "1 V at 1.59 Å and 2 Rb at 2.89 and 3.06 Å"}, "shortest_distances_of_other_pairs_Å": {"Rb–P": 3.65, "Rb–V": 3.78}, "lowest_mixture_of_other_formulas": [{"formula": "RbVP2O7", "space_group": "P2_1/c", "share_of_atoms": 0.458, "formation_energy_eV_per_atom": -2.606, "structure_is_from": "the Materials Project"}, {"formula": "Rb2V3O8", "space_group": "P4bm", "share_of_atoms": 0.271, "formation_energy_eV_per_atom": -2.46, "structure_is_from": "the Materials Project"}, {"formula": "Rb2VO(P2O7)", "space_group": "P2_12_12_1", "share_of_atoms": 0.271, "formation_energy_eV_per_atom": -2.563, "structure_is_from": "the Materials Project"}], "energy_above_that_mixture_meV_per_atom": -2}, "measured": ["Measured at 296 K: a = 7.585 Å, b = 7.867 Å and c = 8.377 Å (Lii and Liu, Journal of Solid State Chemistry, 1993; COD 1545145). The relaxed volume is 0.7% larger. In the measured cell, the relaxed fractional coordinates put every atom within 0.05 Å of its measured place.", "Measured: volume 15.62 Å³/atom (296 K, diffraction)."], "notes_on_the_results": {"notes": ["The lowest orders that were compared lie within 1 meV per magnetic atom of each other, so in this method the crystal would order only below about 10 K, if at all, unless other pairs of spins couple more strongly.", "Through its 5 O, V shares an edge with 1 P, and corners with 2 P. Through its 4 O, P shares an edge with 1 V, and corners with 2 V. That count leaves out Rb.", "The crystal lies 22 meV per atom above another structure of this formula, one built by analogy with a form of RbTiPO₅, in space group Pna2_1. That structure has a formation energy of −2.579 eV per atom and 13.7 Å³ per atom, and is listed with 64 atoms in its primitive cell. On its own mesh of k-points, that structure's gap is 1.2 eV in r²SCAN+U (a full calculation may find another magnetic order, and a gap that differs by about 1 eV).", "The relaxed crystal is itself among the listed phases, one from the Materials Project, and the Materials Project or the COD lists a sample in its space group.", "The magnetic order is undecided, since the lowest states are too close to rank with confidence.", "The gap depends on the order: in r²SCAN+U and on the same k-points, another state, with opposed spins and no net moment, has a gap that is 0.08 eV wider.", "Occupations of the d shells' natural orbitals, out of 1 for each spin, with U = 1 eV on V: V, majority 0.99, 0.37, 0.30, 0.29, 0.22 and minority 0.31, 0.25, 0.23, 0.22, 0.07.", "The electrons with a U may settle in several states, and this is the lowest that a search found in this cell.", "The band gap is direct, at Γ. Both edges of the gap belong to the majority spin. The valence bands are as high at the zone-boundary point k = (0.5, 0, 0), to within 0.01 eV. Here k is in the reciprocal axes of the conventional cell."]}, "run_times": {"relaxation_and_ground_state": ["The learned potential PET-OMat, first guess at the structure, which DFT may not use (32 atoms): 11 s on 4 vCPUs (Intel Xeon).", "r²SCAN+U single point, 20 runs (spin-polarised): from 16 s (32 atoms, 24 k-points, light settings) to 2.2 min (64 atoms, 48 k-points) on 16 vCPUs, summing to 11 min.", "r²SCAN+U single point (32 atoms, 3×3×3 k-mesh, light settings): 23 s on 4 vCPUs (AMD EPYC).", "r²SCAN+U search for the lowest filling of the orbitals, 2 runs (32 atoms, 8 k-points, spin-polarised, light settings): 24 to 30 s each on 4 vCPUs (AMD EPYC).", "r²SCAN+U relaxation (32 atoms, 3×3×3 k-mesh, spin-polarised, 6 steps): 37 s on 16 vCPUs (AMD EPYC).", "r²SCAN+U single point with band energies, 2 runs (32 atoms, 96 k-points, spin-polarised): 66 s (bands at 11 k-points) and 1.7 min (bands at 58 k-points) on 16 vCPUs (AMD EPYC).", "Together these used 3.8 vCPU-hours."]}}